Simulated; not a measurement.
{"fragment": "SiHI2", "formula": "SiHI2", "face": "CoSi₂(110)", "about": "Part of a network of reactions for the thermal atomic layer deposition of CoSi2 on itself. The slab was cut from the crystal at rev-vdW-DF2's lattice (a = 5.349 Å), and is 7.6 Å thick, with its lowest 60% of atoms held and Co and Si outermost. In rev-vdW-DF2 its surface energy is 16% above that of the lowest face that was tried, (111), at chemical potentials midway between those of the film's equilibria with its two neighbouring solids. In rev-vdW-DF2's tests of this slab with Cl, CO and an adatom, a finer k-mesh than the energies' moved an energy of adsorption by up to 0.03 eV (1.8%), a wider cell (where the site was the same) by 0.02 eV (1.3%), and more held layers by 0.03 eV (1.8%), where the percentages are of those energies' mean size.", "method": "Plane-wave PAW DFT. rev-vdW-DF2 made the structures and vibrations, from starts that learned potentials proposed, and r²SCAN+rVV10, optB88-vdW and RPBE are single points on those structures. optB88-vdW is close kin to rev-vdW-DF2, so their agreement shows little, and RPBE has no dispersion, so it binds large fragments too weakly. A star marks what is adsorbed. Each fragment is alone in its cell on a clean face, where a film that grows is crowded and rough. Energies are electronic, with no zero-point energy unless they say so. The slab is Co30Si60, with its lowest 54 atoms held, in a cell of 1.21 nm² by 25 Å, with a dipole correction. Its k-mesh is 2×2 shifted for structures and 3×3 shifted for energies, which are extrapolated from a Gaussian smearing of 0.2 eV. Each energy had a search for lower electronic states. rev-vdW-DF2's also tested for a magnet, and the other methods have spin only where it found one. Free molecules and solids were relaxed in rev-vdW-DF2 too, in cells and meshes of their own, and each method has one cutoff for them and the slab. Atoms count as bonded within 1.22 times the sum of their covalent radii plus 0.1 Å, and hollows of different stacking aren't told apart. Wavenumbers are with the slab held still, so by the reduced mass the stretch of a bond to one of its atoms is too low, by up to about half where that atom is much the lighter.", "search": "The learned potential PET-MAD relaxed 112 starts, which were made by docking it at random sites. It then tried 64 changes to the lowest. Another learned potential relaxed 144 more starts. DFT relaxed 5 of the proposed structures.", "known_errors": ["Against 9 binding energies of H, O and small molecules on Ru, Rh and Ir, derived from measurements, the mean absolute error was 0.33 eV (29% of the mean size) in rev-vdW-DF2, 0.49 (43%) in r²SCAN+rVV10, 0.33 (29%) in optB88-vdW and 0.29 (25%) in RPBE. In rev-vdW-DF2, all of them were too strong. RPBE's error is mostly that of NH₃ and two alkanes, which it binds too weakly or not at all. In rev-vdW-DF2, 7 differences between them of over 0.2 eV (0.61 on average) were 25% off, and 100% had the right sign. So rev-vdW-DF2 missed our pass mark (0.2 eV and 25%, with differences under 50% off and 85% right in sign). Trends between faces are barely tested. No measured case had a halogen, a precursor or a large ligand, or was on Mo or a compound.", "A random 75 early fragments were searched again, about three times as hard and from another seed. In rev-vdW-DF2 that found a state over 0.1 eV lower (3% of a mean formation energy) in 6 of them, by at most 0.8 eV. The larger ones among them had had about 50 to 65 starts on PET-MAD, where later ones have 112."], "first_starts_that_became_something_else_on_PET-MAD": {"SiHI* + I*": 25, "SiI* + H* + I*": 6, "SiH* + 2 I*": 4, "SiI2* + H*": 2, "others": 1}, "formation_energy_eV": {"reaction": "2 HI(g) + SiH4(g) → SiHI2* + 2.5 H2(g)", "rev-vdW-DF2": -2.96, "r²SCAN+rVV10": -3.18, "optB88-vdW": -2.94, "RPBE": -1.79, "range": "1.39 eV, 51% of their mean size (0.24 eV without RPBE)", "signs": "agree"}, "in_rev-vdW-DF2": {"bonded": "I to 1 Co; Si to 1 Co and 1 Si", "bonds_to_the_slab_Å": {"I1–Co(s)": [2.65], "Si2–Co(s)": [2.21], "Si2–Si(s)": [2.85]}, "own_bonds_Å": {"I1–Si2": 2.7, "Si2–H3": 1.5, "Si2–I4": 2.57}, "bader_charge_e": -0.04, "bader_charges_e": {"I1": -0.3, "Si2": 1.31, "H3": -0.61, "I4": -0.43}, "work_function_eV": {"clean": 5.09, "with_it": 4.99}, "d_band_centre_of_the_bonded_atoms_when_clean_eV": -1.17, "largest_move_of_a_slab_atom_Å": 0.21, "wavenumbers_cm-1": "12 23 48 62 84 101 207 240 316 591 645 2080", "poses_and_their_eV_above_it_on_the_structures_mesh": [["I to 1 Co; Si to 1 Co and 1 Si", 0.0], ["I to 1 Co and 1 Si; Si to 1 Co", 0.04], ["Si to 1 Co and 1 Si; H to 1 Co; I to 1 Co", 0.14]], "structure_Å": "I1 0.00 0.00 2.68; Si2 -1.37 2.28 2.18; H3 -0.99 3.03 3.43; I4 -3.70 1.43 2.88; Co(s) 0.14 -0.61 0.09; Co(s) -1.13 2.90 0.07; Si(s) -1.64 0.73 -0.20"}, "doubts": ["Some of these results are doubtful; see the notes after them."], "notes_on_the_results": {"doubts": ["In DFT 1 of its 5 starts didn't stay whole, and the lowest of those became SiHI* + I*, so this minimum may be a high and short-lived one, whose energy is no guide to how strongly the face binds it."]}, "run_times": ["a search for a fragment's poses with the learned potential PET-MAD (94 atoms): 630 s on 16 vCPUs (AMD EPYC).", "relaxations with a learned potential, and not DFT (94 atoms): 12 s on one shared H100.", "rev-vdW-DF2 relaxation of a slab, 6 runs (90 to 94 atoms): 25 to 256 s each on 16 vCPUs (AMD EPYC, Intel Xeon).", "rev-vdW-DF2 single point on a slab, with a search for lower electronic states, 4 runs (90 to 94 atoms): 59 to 870 s each on 16 vCPUs (AMD EPYC, Intel Xeon).", "r²SCAN+rVV10 single point on a slab, with a search for lower electronic states, 2 runs (90 to 94 atoms): 132 to 252 s each on 16 vCPUs (AMD EPYC).", "optB88-vdW single point on a slab, with a search for lower electronic states, 2 runs (90 to 94 atoms): 36 to 154 s each on 16 vCPUs (AMD EPYC, Intel Xeon).", "RPBE single point on a slab, with a search for lower electronic states, 2 runs (90 to 94 atoms): 38 to 123 s each on 16 vCPUs (AMD EPYC).", "rev-vdW-DF2 force constants of an adsorbate by finite differences in the DFT code (94 atoms): 624 s on 16 vCPUs (Intel Xeon)."]}